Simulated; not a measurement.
{"formula": "Tl5AmS4", "space_group": "C2/m", "property": "magnetic ground state among collinear orders", "method": {"name": "r²SCAN+rVV10", "program": "dft", "known_error": "On compounds of Ce, Yb and the actinides in our tests, it told rightly whether a magnet has a net moment or is an antiferromagnet in 29 of 41, and gave moments to 30 of 43 that have no magnetic order."}, "notes": ["The moments are spins alone, and a site's is that within a sphere whose radius is about 0.4 of its atom's shortest bond.", "A label such as S2 counts that element's sites, in the structure's order.", "The values with spin–orbit coupling rest on a further run, with no atom moved and the spins started along c. All the others leave it out.", "The polarisation is averaged over about 0.1 eV.", "Nearly all the compounds of Am from which the hull is built are copies of like elements' compounds, so a missing competing phase is likelier than usual.", "A partly filled 5f shell has several states in r²SCAN, and a calculation can end in one that is up to 0.1 eV per atom above the lowest, with another gap and another ranking of the magnetic orders. In our tests against measurement, r²SCAN bound trivalent americium too weakly, by about 0.8 eV for each Am atom, and tetravalent by 0.4. So it can make americium divalent where it really isn't.", "The moments on americium are the spins alone, without the orbital moment. In trivalent americium, the usual kind, the orbital moment cancels the spin, so americium may really have no moment.", "r²SCAN+rVV10 can give a metal moments that are too large, or that the real one lacks, and can choose the wrong order."], "caution": "Some of these results are doubtful; see the notes after them.", "values": {"magnetic_order": "ferromagnetic", "kind_of_order_is_decided_in_this_method": false, "net_moment_μB_per_formula_unit": 6.0, "magnetisation_T": 0.24, "site_moments_μB": {"Am": 5.84, "S2": -0.08}, "spin_polarisation_at_fermi_level_percent": 100, "whole_band_gap_of_the_insulating_spin_eV": 0.79, "with_spin_orbit": {"sizes_of_spin_moments_μB": {"Am": 5.64}, "net_spin_moment_μB_per_formula_unit": 5.84}, "without_it_on_the_same_k_points": {"sizes_of_spin_moments_μB": {"Am": 5.84}, "net_spin_moment_μB_per_formula_unit": 6.0}, "list_of_orders": [{"order": "parallel spins", "energy_meV_per_magnetic_atom": 0}, {"order": "spins opposed in none of the Am–Am pairs at 4.15 Å, none at 8.22 Å and all at 9.30 Å", "energy_meV_per_magnetic_atom": 0.1}, {"order": "spins opposed in none of the Am–Am pairs at 4.15 Å, all at 8.22 Å and all at 9.30 Å", "energy_meV_per_magnetic_atom": 4.0}, {"order": "spins opposed in none of the Am–Am pairs at 4.15 Å, all at 8.22 Å and none at 9.30 Å", "energy_meV_per_magnetic_atom": 4.0}, {"order": "spins opposed in all of the Am–Am pairs at 4.15 Å, half at 8.22 Å and half at 9.30 Å", "energy_meV_per_magnetic_atom": 9.4}]}, "structure": {"cell": {"a": 18.131, "b": 4.154, "c": 8.218, "beta": 112.41}, "sites": [["Tl", "2a", 0, 0, 0], ["Tl", "4i", 0.3036, 0, 0.1914], ["Tl", "4i", 0.3446, 0, 0.7104], ["Am", "2c", 0, 0, 0.5], ["S", "4i", 0.1612, 0, 0.5355], ["S", "4i", 0.4677, 0, 0.2568]], "relaxed_in": "r²SCAN+rVV10", "starting_structure": "a guess, made by putting other elements into another crystal's structure, with its cell estimated from like compounds, by learned potentials and a fit to DFT's volumes"}, "ground_state": {"method": "r²SCAN+rVV10", "program": "dft", "energy_above_hull_meV_per_atom": 24}, "notes_on_the_results": {"notes": ["By their coarse meshes of k-points, the list's energies can be several meV off.", "The magnetic order is undecided, since the lowest states are too close to rank with confidence. One of them has opposed spins and no net moment, and the values are for another.", "This is the lowest state found from seven collinear starts. The list's distances and energies, per Am, are from rougher runs with fewer k-points, on the structure relaxed from parallel spins. With the two compared states relaxed and with the full k-points, the best other state lies 0.3 meV per Am higher. The list leaves out further states, from +10.0 up.", "It is a half-metal, with its gap in the minority spin. r²SCAN puts the filled 5f levels of americium too high and the empty ones too low, which can close a gap, and then makes its magnetic order and spin polarisation unreliable.", "The ground state's bands, in r²SCAN+rVV10, touch or overlap only slightly, and that functional can close a real gap.", "Spin–orbit coupling takes the ground state's density of states at the Fermi level from 0.20 to 0.45 per eV per atom."]}}